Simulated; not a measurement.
{"formula": "W3FeB4", "space_group": "Pmm2", "property": "plasma frequency and Fermi velocity", "method": {"name": "r²SCAN", "program": "The DFT code and BoltzTraP2 26.3.1", "known_error": "In our tests on 28 metals, its plasma frequencies missed the measured ones by 13% in the median and were mostly too high, most of all in the magnets Fe and FeSn, at 1.7 and 2.6 times the measured."}, "notes": ["BoltzTraP2 interpolated the bands from 576 irreducible k-points. The sums over the Fermi surface are at 300 K, without spin–orbit coupling. The plasma frequency is Drude's, unscreened. All electrons are taken to have one mean free path λ, which isn't calculated. Correlations that make electrons heavier are left out.", "These are the figures of the magnetic order that is given, and can change much with that order.", "The remaining notes are on the crystal's structure and ground state.", "r²SCAN puts the magnetic metals Cr, Fe and Co too low in energy beside many of their compounds, so one that has been made can seem unstable, most of all where that element is among its competing phases.", "r²SCAN can give a metal moments that are too large, or that the real one lacks, and can choose the wrong order."], "structure": {"cell": {"a": 3.057, "b": 3.142, "c": 8.255}, "sites": [["W", "1a", 0, 0, 0], ["W", "1b", 0, 0.5, 0.4883], ["W", "1c", 0.5, 0, 0.7021], ["Fe", "1d", 0.5, 0.5, 0.209], ["B", "1a", 0, 0, 0.2765], ["B", "1b", 0, 0.5, 0.792], ["B", "1c", 0.5, 0, 0.3999], ["B", "1d", 0.5, 0.5, 0.9176]], "relaxed_in": "r²SCAN", "starting_structure": "a guess, made by putting other elements into another crystal's structure, and relaxing or resizing it with learned potentials"}, "values": {"plasma_frequency_eV": 3.01, "rms_fermi_velocity_1e5_m_per_s": 3.76, "resistivity_times_mean_free_path_1e-16_ohm_m2": 22.0, "lowest_plasma_frequency_eV": 2.64, "highest_plasma_frequency_eV": 3.24, "resistivity_times_mean_free_path_along_best_axis_1e-16_ohm_m2": 19.4, "resistivity_times_mean_free_path_along_worst_axis_1e-16_ohm_m2": 28.1}, "ground_state": {"method": "r²SCAN", "program": "dft", "energy_above_hull_meV_per_atom": 48, "magnetic_order": "antiferromagnetic"}, "notes_on_the_results": {"notes": ["The plasma frequency is 3.24 eV along b, 3.11 along a and 2.64 along c, with a root mean square of 3.01. On their own k-mesh, these sums have 0.24 states per eV and atom at the Fermi level.", "The resistivity times λ is 19.4 × 10⁻¹⁶ Ω m² along b, 20.3 along a and 28.1 along c, with a harmonic mean of 22.0."]}, "run_times": {"this_property": ["r²SCAN single point with band energies, 5 runs (16 atoms, 512 k-points, spin-polarised): from 34 s (bands at 100 k-points) to 83 s (bands at 576 k-points) on 16 vCPUs (AMD EPYC), summing to 4.9 min.", "BoltzTraP2, band interpolation and Boltzmann transport, 3 runs (16 atoms, 14 bands): from 4 s (100 irreducible k-points) to 7 s (576 irreducible k-points) on 4 vCPUs (AMD EPYC), summing to 15 s.", "Together these used 79 vCPU-minutes."]}}